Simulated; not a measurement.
{"formula": "Zr6Pt7Al16", "space_group": "Fm-3m", "property": "electric field gradients and quadrupole couplings", "method": {"name": "r²SCAN", "program": "dft", "known_error": "These runs use's own PAW data, which differ from the ground state's."}, "notes": ["The gradients are for atoms at rest. Vzz is the tensor's principal value of largest size. A coupling is the size of eQVzz/h, for the isotope's tabulated quadrupole moment Q (Stone, IAEA, INDC(NDS)-0833, 2021). A site's number counts its element's sites in the structure's order.", "Spin–orbit coupling is left out, which can move the gradients at and beside Pt. In our tests it moved some heavy elements' by next to nothing, and Bi's in Bi₂Se₃ by over half."], "caution": "Some of these results are doubtful; see the notes after them.", "values": {"sites": {"Zr": {"Vzz_1e21_V_per_m2": 4.63, "asymmetry": 0.0, "isotope": "91Zr", "quadrupole_coupling_size_MHz": 19.7, "highest_NQR_line_MHz": 5.91}, "Pt1": {"Vzz_1e21_V_per_m2": 0.0}, "Pt2": {"Vzz_1e21_V_per_m2": -15.3, "asymmetry": 0.76, "Vzz_axis": "along ⟨110⟩"}, "Al1": {"Vzz_1e21_V_per_m2": -0.47, "asymmetry": 0.0, "isotope": "27Al", "quadrupole_coupling_size_MHz": 1.65, "highest_NQR_line_MHz": 0.495}, "Al2": {"Vzz_1e21_V_per_m2": 1.07, "asymmetry": 0.0, "isotope": "27Al", "quadrupole_coupling_size_MHz": 3.8, "highest_NQR_line_MHz": 1.14}}}, "structure": {"cell": {"a": 12.353}, "sites": [["Zr", "24e", 0.3137, 0, 0], ["Pt", "4a", 0, 0, 0], ["Pt", "24d", 0, 0.25, 0.25], ["Al", "32f", 0.1202, 0.1202, 0.1202], ["Al", "32f", 0.3341, 0.3341, 0.3341]], "relaxed_in": "r²SCAN", "starting_structure": "a calculated one from the Materials Project"}, "ground_state": {"method": "r²SCAN", "program": "dft", "energy_above_hull_meV_per_atom": 0, "magnetic_order": "none"}, "notes_on_the_results": {"notes": ["By Löwdin's projections in the DFT code, Pt2's d orbitals hold 8.97 electrons, and dxy + dx²−y² − (dxz + dyz)/2 − dz² is −0.02, with z along the axis of Vzz. These counts move charge from anions to cations, so they compare only between sites with like neighbours, and to about 0.03 electron. A positive imbalance makes Vzz more positive, but uneven p orbitals, which aren't counted, often outweigh it.", "The gradient at Pt2 is what is left of large parts that cancel.", "At Zr, Al1 and Al2, a coarser mesh of k-points may change the gradient by up to a quarter, or by 0.04 × 10²¹ V/m² where it is small.", "We haven't compared a gradient at Pt2 with measurement, so the known error doesn't cover it."]}, "run_times": {"this_property": ["r²SCAN single point with electric field gradients (29 atoms, 6×6×6 k-mesh): 43 s on 4 vCPUs (Intel Xeon).", "r²SCAN single point with electric field gradients on a coarser k-mesh as a check (29 atoms, 5×5×5 k-mesh): 39 s on 4 vCPUs (Intel Xeon).", "r²SCAN single point (29 atoms, 6×6×6 k-mesh): 12 s on 16 vCPUs (AMD EPYC).", "Together these used 8.7 vCPU-minutes."]}}